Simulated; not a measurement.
{"formula": "MnSeO4", "space_group": "Pnma", "property": "altermagnetism and spin splitting", "method": {"name": "r²SCAN+U (U = 1.7 eV on Mn)", "program": "dft", "known_error": "Its classing of a given order agreed with a second analysis for all 137 antiferromagnets in our tests, and r²SCAN overstated the largest splitting by 40% in the one metal that we set against photoemission (Yang et al., arXiv:2405.12575)."}, "notes": ["In the calculated order, spins are opposed in all of the Mn–Mn pairs at 3.50 Å and in none at 5.00 Å. The real crystal's pattern can be another.", "A mean splitting is over a k-mesh with points where symmetry allows no splitting, which in our tests made it typically 5% too low, and can hide most of a small one.", "The search can miss an order that alternates from cell to cell, which would be no altermagnet. In our tests on 166 altermagnets that such a search had put below all other sorts of order, a missed one cut that lead by over 25% in a quarter of them, and lay below the altermagnet in two.", "The remaining notes are on the crystal's structure and ground state.", "In our tests on oxides of divalent Mn or Ni, the gap in r²SCAN with a U was mostly too narrow, by up to 1.8 eV.", "r²SCAN+U can choose the wrong magnetic order, or give one to a crystal that really has none."], "structure": {"cell": {"a": 9.292, "b": 7.007, "c": 4.998}, "sites": [["Mn", "4a", 0, 0, 0], ["Se", "4c", 0.181, 0.25, 0.4815], ["O", "4c", 0.1236, 0.25, 0.7954], ["O", "4c", 0.3603, 0.25, 0.4575], ["O", "8d", 0.1263, 0.0541, 0.3363]], "relaxed_in": "r²SCAN+U (U = 1.7 eV on Mn)", "starting_structure": "a measured one from the Crystallography Open Database"}, "values": {"is_altermagnet": true, "largest_spin_moment_within_a_sphere_μB": 4.19, "wave_type": "d", "mean_splitting_in_the_top_1_eV_of_filled_states_eV": 0.006, "mean_splitting_in_the_bottom_1_eV_of_empty_states_eV": 0.03, "largest_splitting_in_those_filled_states_eV": 0.034, "is_clearly_below_other_sorts_of_order": true, "best_other_order_less_best_altermagnet_meV_per_magnetic_atom": 2.2}, "measured": ["Measured: ordered moment 5 μB (CuSO4 type, for Mn, neutron diffraction).", "Measured: ordered moment 4.95 μB (β, ZnSO4 type, for Mn, 5 K, neutron diffraction)."], "ground_state": {"method": "r²SCAN+U", "program": "dft", "energy_above_hull_meV_per_atom": 61, "magnetic_order": "antiferromagnetic"}, "notes_on_the_results": {"notes": ["It is an altermagnet, of d-wave type. No translation or inversion takes one spin's atoms to the other's, but a twofold screw rotation does. So the two spins' bands are split, with a sign that changes across two surfaces through Γ. Of the orders that were searched, the best that isn't an altermagnet lies 2.2 meV per Mn higher. That compares the best order of each sort on the structure and k-points of the search's rougher runs, and so leaves out what each gains by relaxing. Some planes of its magnetic atoms lie 4.6 Å apart, and with the spins reversed in every other period across those it would be no altermagnet. With no atom moved, that order lies 2.2 meV per Mn higher. The energy that is given for the best other order counts that one too.", "The splittings leave out spin–orbit coupling, and are between each band and the same band of the other spin at its k-point. The largest splitting found in the top 1 eV of the filled states is 0.034 eV, between −0.87 and −0.84 eV from the valence top, at a point near k = (0.25, 0.33, 0.14). Bands are paired in order of energy, which understates a splitting where they cross. Here k is in the reciprocal axes of the conventional cell."]}, "run_times": {"this_property": ["r²SCAN+U single point, 2 runs (spin-polarised): 12 s (24 atoms, 36 k-points) and 20 s (48 atoms, 18 k-points) on 16 vCPUs (AMD EPYC)."]}}